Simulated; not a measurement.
{"formula": "TiTa2Rh5", "space_group": "Pbam", "property": "optical response and colour of a metal", "method": {"name": "r²SCAN", "program": "dft", "known_error": "In our tests on 21 metals, its reflectance near 633 nm missed the measured one by 4 percentage points in the median, but by 19 to 28 in copper, TiN and AuAl₂, and in an earlier test by 38 in VN."}, "notes": ["The spectrum is that of independent particles, without local fields or spin–orbit coupling. The free electrons' damping isn't calculated, but taken as 0.1 eV. The transitions between bands are smeared by 0.1 eV, and their lifetimes, which would smooth peaks and dips, are left out.", "A reflectance is a flat surface's at normal incidence, and the colour is that of its mirror reflection in daylight. They and ε are means over polarisations. The film is free-standing and has that mean ε, and the sunlight is AM1.5G. The sphere is far smaller than the wavelength, and a value for a range is a mean over photon energy. The dip is the lowest clear local minimum from 390 to 750 nm, and its place is only rough.", "The lowest plasmon is taken as the first energy at which ε₁ rises through zero with an ε₂ under 2, or under 5 if that zero is sharp. The strongest peak of energy loss can lie far higher. Over 8 eV ε₁ often grazes zero, so the plasmon can be many eV wide, and another zero could have counted. Its energy hasn't been tested against measurement."], "structure": {"cell": {"a": 5.439, "b": 10.672, "c": 4.117}, "sites": [["Ti", "2a", 0, 0, 0], ["Ta", "4h", 0.1698, 0.3551, 0.5], ["Rh", "2c", 0, 0.5, 0], ["Rh", "4g", 0.0856, 0.7599, 0], ["Rh", "4h", 0.1861, 0.1051, 0.5]], "relaxed_in": "r²SCAN", "starting_structure": "a calculated one from the Alexandria database"}, "values": {"unscreened_plasma_energy_of_free_electrons_eV": 2.39, "least_unscreened_plasma_energy_over_polarisations_eV": 2.1, "polarisation_of_plasmon_and_onset": "along b", "lowest_plasmon_eV": 23.46, "interband_onset_eV": null, "reflectance_percent": {"450 nm": 56, "550 nm": 52, "633 nm": 54, "650 nm": 54}, "permittivity_at_633_nm": {"ε1": 13, "ε2": 27}, "dip_in_reflectance": {"wavelength_nm": 520, "reflectance_percent": 51}, "interband_ε2": {"0.5 eV": 66, "0.75 eV": 45, "1 eV": 35, "1.25 eV": 30, "1.5 eV": 29, "2 eV": 27, "3 eV": 28, "5 eV": 15}, "colour_CIELAB": {"L*": 78, "a*": 3, "b*": -2, "C*": 4}, "sunlight_absorbed_by_an_opaque_piece_percent": 44, "daylight_through_a_10_nm_film_percent": 17, "width_of_hyperbolic_range_eV": 0.0, "absorption_of_a_small_sphere_in_water_um2_per_um3": {"400 to 700 nm": 7.5, "700 to 1350 nm": 3.5}, "mean_interband_ε2_from_800_to_2500_nm": 38}, "ground_state": {"method": "r²SCAN", "program": "dft", "energy_above_hull_meV_per_atom": 11, "magnetic_order": "none"}, "notes_on_the_results": {"notes": ["The free electrons' plasma energy is 2.39 eV (2.1 along a, 2.6 along b and 2.4 along c). The plasmon is given for light polarised along b, where the crystal conducts best. That polarisation's ε₁ first rises through zero at 0.29 eV, but with an ε₂ of 137 that is too damped to count as a plasmon. The lowest zero that is sharp, or has little loss, is the plasmon at 23.46 eV.", "Up to 8 eV, the mean ε₂ of the transitions between bands has a local peak of 30 at 2.8 eV. For light polarised along b, the ε₂ of the transitions between bands is already over 1 at 0.3 eV, the lowest energy that is looked at, so no onset is given. A clear window, in which it stays under 1 just above the plasmon, is looked for only where the plasmon lies under 5 eV.", "At 633 nm, depending on the polarisation, it reflects 54% along a, 53% along b and 56% along c, a contrast of 3 points.", "The absorption of a small sphere of it in water has no strong, clear peak between 0.5 and 5 eV, but rises to 31 μm² per μm³ by 5 eV. The sphere's plasmon needs ε₁ near −3.5 and a small ε₂.", "From 3.26 eV to 3.65 eV, ε₁ is negative for one polarisation and positive for another, and that is the widest of several such stretches. But to count as hyperbolic it has to be larger in size than ε₂ in both, and no such range is 0.05 eV wide. Within that stretch it comes nearest at 3.57 eV, where ε is −0.43 + 27i along a, 2.2 + 29i along b and −1.8 + 26i along c."]}, "run_times": {"this_property": ["r²SCAN single point with independent-particle optics (16 atoms, 240 k-points, 120-point k-mesh for the optics, 278 bands, k·p interpolation between the k-points): 2.3 min on 4 vCPUs (AMD EPYC)."]}}